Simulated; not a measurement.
{"formula": "GaSnBr5", "space_group": "Cc", "property": "electric field gradients and quadrupole couplings", "method": {"name": "r²SCAN+rVV10", "program": "dft", "known_error": "In our tests on 74 crystals, 83 quadrupole couplings of various elements lay typically 10% from the measured ones, and within 25% four times in five, though small ones can be far off."}, "notes": ["The gradients are for atoms at rest. Vzz is the tensor's principal value of largest size. A coupling is the size of eQVzz/h, for the isotope's tabulated quadrupole moment Q (Stone, IAEA, INDC(NDS)-0833, 2021). A site's number counts its element's sites in the structure's order.", "Spin–orbit coupling is left out, which can move the gradients at and beside Sn. In our tests it moved some heavy elements' by next to nothing, and Bi's in Bi₂Se₃ by over half.", "The remaining notes are on the crystal's structure and ground state.", "The gap of a halide in r²SCAN+rVV10 is typically 25 to 35% too narrow, by our tests."], "caution": "Some of these results are doubtful; see the notes after them.", "structure": {"cell": {"a": 11.75, "b": 9.177, "c": 11.553, "beta": 129.21}, "sites": [["Ga", "4a", 0, 0.0711, 0], ["Sn", "4a", 0.0221, 0.5592, 0.2445], ["Br", "4a", 0.1145, 0.4649, 0.499], ["Br", "4a", -0.0872, 0.2487, 0.0675], ["Br", "4a", 0.237, 0.0039, 0.7015], ["Br", "4a", 0.3458, 0.3631, 0.9029], ["Br", "4a", 0.5038, 0.3624, 0.3043]], "relaxed_in": "r²SCAN+rVV10", "starting_structure": "a calculated one from the Alexandria database"}, "values": {"sites": {"Ga": {"Vzz_1e21_V_per_m2": -2.66, "asymmetry": 0.99, "isotope": "69Ga", "quadrupole_coupling_size_MHz": 11.0, "highest_NQR_line_MHz": 6.32}, "Sn": {"Vzz_1e21_V_per_m2": -27.5, "asymmetry": 0.11}, "Br1": {"Vzz_1e21_V_per_m2": 32.9, "asymmetry": 0.11, "Vzz_axis": "towards a neighbouring Sn", "isotope": "79Br", "quadrupole_coupling_size_MHz": 246, "highest_NQR_line_MHz": 123}, "Br2": {"Vzz_1e21_V_per_m2": 43.9, "asymmetry": 0.15, "Vzz_axis": "towards a neighbouring Ga", "isotope": "79Br", "quadrupole_coupling_size_MHz": 328, "highest_NQR_line_MHz": 165}, "Br3": {"Vzz_1e21_V_per_m2": 37.4, "asymmetry": 0.39, "Vzz_axis": "towards a neighbouring Ga", "isotope": "79Br", "quadrupole_coupling_size_MHz": 280, "highest_NQR_line_MHz": 143}, "Br4": {"Vzz_1e21_V_per_m2": 35.1, "asymmetry": 0.56, "Vzz_axis": "towards a neighbouring Ga", "isotope": "79Br", "quadrupole_coupling_size_MHz": 262, "highest_NQR_line_MHz": 138}, "Br5": {"Vzz_1e21_V_per_m2": 34.2, "asymmetry": 0.56, "Vzz_axis": "towards a neighbouring Ga", "isotope": "79Br", "quadrupole_coupling_size_MHz": 255, "highest_NQR_line_MHz": 134}}}, "ground_state": {"method": "r²SCAN+rVV10", "program": "dft", "energy_above_hull_meV_per_atom": 53, "magnetic_order": "none"}, "notes_on_the_results": {"notes": ["By Löwdin's projections, Br2's p orbital along the axis of Vzz holds 1.52 electrons, and the two across it 1.90 each on average; Br3's p orbital along the axis of Vzz holds 1.53 electrons, and the two across it 1.88 each on average; Br4's p orbital along the axis of Vzz holds 1.56 electrons, and the two across it 1.87 each on average. These counts move charge from anions to cations, so they compare only between sites with like neighbours, and to about 0.03 electron. In our tests such counts followed large changes of a gradient, but not always those of about 10%.", "Where the asymmetry is near 1, Vzz's sign and axis say little.", "The remaining notes are on the crystal's structure and ground state.", "The crystal's relaxation moved far from the starting structure."]}, "run_times": {"this_property": ["r²SCAN+rVV10 single point with electric field gradients (14 atoms, 80 k-points): 9 s on 16 vCPUs (AMD EPYC).", "r²SCAN+rVV10 single point (14 atoms, 80 k-points): 37 s on 16 vCPUs (Intel Xeon).", "Together these used 12 vCPU-minutes."]}}